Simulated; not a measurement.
{"formula": "C8H7NO4S", "space_group": "P-1", "property": "Bader charges", "method": {"name": "r²SCAN+rVV10, with Bader's analysis of the density", "program": "our DFT code", "known_error": "In our tests on over 100 crystals, our DFT code's and VASP's mean charges of an element differed by 0.01 e in the median, and by about 0.3 e at most, in perchlorates, where our DFT code's match a calculation with all the electrons."}, "notes": ["Sites are numbered by element in the order of the structure's list, and are given only where an element's atoms differ by 0.05 e or more.", "A Bader charge is not an oxidation state: in a salt it's usually smaller, and in an alloy it also counts how the atoms share the space.", "Our own script averages the atoms' charges, and gives any maximum of the density on a bond between two like atoms of a non-metal or metalloid to those atoms."], "caution": "The crystal's structure or ground state is in some doubt; see the notes after the results.", "values": {"mean_charges_e": {"C": 0.2, "H": 0.19, "O": -0.88, "N": 0.31, "S": 0.23}, "charges_of_unlike_sites_e": {"C1": 1.69, "C2": -0.14, "C3": 0.01, "C4": 0.01, "C5": -0.21, "C6": 0.25, "C7": -0.01, "C8": 0.01, "H1": 0.12, "H2": 0.66, "H3": 0.08, "H4": 0.13, "H5": 0.13, "H6": 0.12, "H7": 0.1, "O1": -1.23, "O2": -1.25, "O3": -0.52, "O4": -0.51}, "mean_basin_volumes_Å3": {"C": 9.3, "H": 5.1, "O": 16.5, "N": 6.8, "S": 22.2}}, "structure": {"cell": {"a": 6.928, "b": 7.83, "c": 7.982, "alpha": 73.85, "beta": 85.46, "gamma": 81.56}, "sites": [["C", "2i", 0.0703, 0.2547, 0.1135], ["C", "2i", 0.1211, 0.0584, 0.2011], ["C", "2i", 0.2099, 0.6772, 0.4367], ["C", "2i", 0.2424, 0.4989, 0.5312], ["C", "2i", 0.2612, 0.8111, 0.5041], ["C", "2i", 0.3275, 0.4548, 0.6925], ["C", "2i", 0.3432, 0.7632, 0.6694], ["C", "2i", 0.378, 0.5862, 0.762], ["H", "2i", 0.0124, 1.0058, 0.7747], ["H", "2i", 0.0596, 0.5806, 0.0808], ["H", "2i", 0.1461, 0.7114, 0.3103], ["H", "2i", 0.2198, 0.998, 0.1129], ["H", "2i", 0.2056, 0.3944, 0.4793], ["H", "2i", 0.3807, 0.8659, 0.7234], ["H", "2i", 0.4433, 0.5499, 0.8874], ["O", "2i", 0.0262, 0.7146, 0.029], ["O", "2i", 0.1161, 0.3735, 0.17], ["O", "2i", 0.3047, 0.1553, 0.7377], ["O", "2i", 0.4608, 0.2332, 0.924], ["N", "2i", 0.3671, 0.2697, 0.7903], ["S", "2i", 0.2354, 0.0394, 0.4017]], "relaxed_in": "r²SCAN+rVV10", "starting_structure": "a measured one from the Crystallography Open Database"}, "ground_state": {"method": "r²SCAN+rVV10", "program": "our DFT code", "energy_above_hull_meV_per_atom": 351, "magnetic_order": "none"}, "notes_on_the_results": {"notes": ["The remaining notes are on the crystal's structure and ground state.", "In our tests on crystals of molecules, so narrow a gap in r²SCAN+rVV10 was typically 25 to 40% narrower than HSE06's, which may itself be too narrow."]}, "run_times": {"this_property": ["Our DFT code, r²SCAN+rVV10 single point with Bader charges (42 atoms, 96 k-points): 29 s on 16 vCPUs (AMD EPYC)."]}}